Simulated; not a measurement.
{"formula": "Sr4Au2O", "space_group": "I4/mmm", "property": "orbital make-up of the electronic states", "method": {"name": "r²SCAN, with Löwdin's projections of the states", "program": "our DFT code", "known_error": "In our tests on 61 crystals, our DFT code and VASP agreed within 0.05 eV on a centre and 1 point on a share nine times in ten, but another choice of orbitals often changes a share by 10 to 60% of itself, and typically moves a centre by 0.1 eV, or by 0.3 for an early metal's d and 0.7 for a metal's p."}, "notes": ["Our DFT code projects the states on free atoms' orbitals, made orthogonal by Löwdin's method, and our own script averages over energy, so counts and shares are approximate.", "A shell's centre is the mean energy of the middle 80% of its filled states, over all its element's atoms, and its marks are the means around their 10% and 90% points. Its count includes its share of the bonds, so a formally empty shell has one too.", "What a shell has below the lowest energy that is counted, as in the 2s bands of N, O and F, is left out, so its count can be short.", "Energies are from the Fermi level, and states are counted down to −12 eV. A shell may have gaps between its marks, so its centre is a mean and needn't be a level. Weight in a distant band can pull a mark far out, and the centre too.", "Densities of states are of both spins, and are converged to about 5%, except beside narrow peaks and in dips. Those at the Fermi level are averaged over about 0.1 eV, so beside a steep edge they take in its tail.", "The rest of the states lies in shells that aren't named, such as most elements' outer s, or in no orbital, as between the atoms. Most metals' empty p shells aren't projected on, so their neighbours' counts and shares take in part of that weight.", "The empty d shell of Sr is projected on for the shares, and not for the counts.", "The d shell of Sr is wide enough to take in part of the neighbours' states, so its weight at the Fermi level can be too high.", "These states are calculated without spin–orbit coupling, which would split Au 5d."], "values": {"filled_shells": {"Au 5d": {"electrons_per_atom": 9.9, "centre_eV": -4.73, "lower_mark_eV": -4.9, "upper_mark_eV": -4.5}, "O 2p": {"electrons_per_atom": 5.4, "centre_eV": -4.12, "lower_mark_eV": -4.9, "upper_mark_eV": -3.5}}, "states_at_the_fermi_level_per_eV_per_atom": 0.37, "mean_states_per_eV_per_atom_in_ranges_from_the_fermi_level": {"−1.5 to 0 eV": 0.37, "−0.3 to 0 eV": 0.31, "0 to 0.3 eV": 0.62, "0 to 1.5 eV": 0.66}, "shares_at_the_fermi_level_percent": {"Sr 4d": 60, "Au 5d": 2, "O 2p": 1, "the rest": 36}, "states_at_the_fermi_level_per_eV_per_atom_of_its_element": {"Sr 4d": 0.39, "Au 5d": 0.022, "O 2p": 0.037}}, "structure": {"cell": {"a": 4.948, "c": 16.33}, "sites": [["Sr", "4c", 0, 0.5, 0], ["Sr", "4e", 0, 0, 0.1748], ["Au", "4e", 0, 0, 0.3675], ["O", "2a", 0, 0, 0]], "relaxed_in": "r²SCAN", "starting_structure": "a calculated one from the Alexandria database"}, "ground_state": {"method": "r²SCAN", "program": "our DFT code", "energy_above_hull_meV_per_atom": 72, "magnetic_order": "none"}, "notes_on_the_results": {"notes": ["Within 1.5 eV of the Fermi level the density of states, per eV and atom and averaged over about 0.1 eV, is highest (1.19) at +0.60 eV. It stays above half of that from +0.12 to +0.83 eV. Within 1.5 eV of the Fermi level it is lowest (0.14) at the lower end of that range."]}, "run_times": {"this_property": ["Our DFT code, r²SCAN single point with density of states, 2 runs (7 atoms, 8×8×8 k-mesh, 14×14×14 k-mesh for the density of states): 15 to 20 s each on 16 vCPUs (AMD EPYC).", "Of these, the runs added for the analysis of the shells (methods run: r²SCAN) used 4.0 vCPU-minutes.", "Of these, the runs added for the analysis of the Fermi level (methods run: r²SCAN) used 5.3 vCPU-minutes.", "A calculation may also rest on runs that weren't added for it."]}}